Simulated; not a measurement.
{"formula": "LiMgCdF6", "space_group": "P4_2nm", "property": "band gap", "method": {"name": "HSE06, without phonons or spin–orbit coupling", "program": "dft", "known_error": "In our tests HSE06 and r²SCAN disagreed on which magnets are half-metals, as on Co₂MnSi and Co₂FeSi, and we have no test of one spin's gap against measurement."}, "notes": ["HSE06 exaggerates a metal's splitting of the spins, and can make a half-metal of one that really has no such gap, or no moments.", "The calculation keeps the crystal's symmetry, so it could miss a gap that needs orbitals or charges to order, or atoms to pair.", "The remaining notes are on the crystal's structure and ground state.", "Without a U, r²SCAN can turn an insulating oxide or halide with moments into a metal.", "r²SCAN can give a metal moments that are too large, or that the real one lacks, and can choose the wrong order."], "structure": {"cell": {"a": 4.729, "c": 9.535}, "sites": [["Li", "2a", 0, 0, 0], ["Mg", "2a", 0, 0, 0.3367], ["Cd", "2a", 0, 0, 0.6696], ["F", "4c", 0.1815, 0.1815, 0.1718], ["F", "4c", 0.1989, 0.1989, 0.4913], ["F", "4c", 0.204, 0.204, 0.8435]], "relaxed_in": "r²SCAN", "starting_structure": "a calculated one from the Alexandria database"}, "values": {"band_gap_eV": 0.0, "gap_of_one_spin_eV": 7.95, "sizes_of_the_largest_moments_within_atomic_spheres_μB": {"F": 0.21, "Cd": 0.19}}, "ground_state": {"method": "r²SCAN", "program": "dft", "energy_above_hull_meV_per_atom": 90, "band_gap_eV": 0.0, "magnetic_order": "ferromagnetic"}, "notes_on_the_results": {"notes": ["It is a half-metal in HSE06: the majority spin has a gap of 7.95 eV, with the Fermi level about 0.8 eV above the gap's lower edge.", "In r²SCAN it is a half-metal too."]}, "run_times": {"this_property": ["HSE06 single point with band energies (18 atoms, 64 k-points, bands at 5 k-points, spin-polarised): 2.2 min on 16 vCPUs (Intel Xeon)."]}}